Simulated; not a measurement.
{"formula": "TiNi14Sn", "space_group": "P4/mmm", "property": "relaxed structure and formation energy", "method": {"name": "r²SCAN", "program": "dft", "known_error": "On magnetic metals in our tests, it missed measured formation enthalpies by 0.08 eV per atom and volumes by 2% on average. Its competing phases and elements may have used any of our builds. Put on one zero, their energies agreed within 0.13 meV per atom in nine of ten, but about one magnetic run in fifty ended in another state."}, "notes": ["A learned potential took the relaxation's first steps, and DFT finished it. No distortion of lower symmetry was looked for, except any that an order of spins or orbitals brings, so the crystal may be unstable against one.", "The values with spin–orbit coupling rest on a further run, with no atom moved and the spins started along c. All the others leave it out.", "The hull is built from a list of measured and predicted phases of these elements, in the same method. Most of those were relaxed by a learned potential and then loosely by DFT, which in a few left the potential's cell as it was.", "In our tests the cohesive energies of 22 transition metals missed by 0.4 eV per atom on average, and a compound carries its elements' errors in proportion.", "The states at the Fermi level are averaged over about 0.1 eV.", "A label such as Ni1 counts that element's sites, in the structure's order.", "The formation energy is relative to ω-Ti (lower in r²SCAN than its usual form), ferromagnetic fcc Ni and grey Sn.", "Our list of phases has no other structure of this formula, so none was compared.", "r²SCAN puts grey tin, the reference for Sn, about 0.1 eV per atom too far below white tin, the metal (against the real difference in Mehl et al., arXiv:2010.07168). So a metal's formation energy can be about 0.1 eV too high for each Sn atom, as our fit to measured intermetallics also finds, with a wide scatter. That changes its energy above the hull only where elemental Sn is a competing phase.", "r²SCAN can give a metal moments that are too large, or that the real one lacks, and can choose the wrong order."], "caution": "Some of these results are doubtful; see the notes after them.", "values": {"formation_energy_eV_per_atom": -0.095, "energy_above_hull_meV_per_atom": 55, "cohesive_energy_eV_per_atom": 4.66, "band_gap_eV": 0.0, "states_at_fermi_level_per_eV_per_atom": 1.12, "unenhanced_sommerfeld_coefficient_mJ_per_K2_per_mol_of_atoms": 2.64, "density_g_per_cm3": 9.09, "volume_Å3_per_atom": 11.29, "magnetic_order": "ferromagnetic", "kind_of_order_is_decided_in_this_method": false, "net_moment_μB_per_formula_unit": 6.99, "formation_energy_with_spin_orbit_eV_per_atom": -0.095, "band_gap_with_spin_orbit_eV": 0.0, "states_at_fermi_level_with_spin_orbit_per_eV_per_atom": 1.14, "dimensions_of_bonding": 3, "is_polar": false, "nearest_neighbours_Å": {"Ni–Ni": 2.43, "Ni–Sn": 2.52, "Ti–Ni": 2.52}, "neighbours": {"Ti": "12 Ni (4 at 2.52 and 8 at 2.56 Å) [cuboctahedron]", "Ni1 and Ni3": "12 Ni at 2.43 to 2.52 Å [cuboctahedron]", "Ni2": "12 Ni (8 at 2.47 and 4 at 2.52 Å) [cuboctahedron]", "Ni4": "2 Ti at 2.52 Å, 2 Sn at 2.52 Å and 8 Ni at 2.58 Å [cuboctahedron]", "Ni5": "10 Ni at 2.43 to 2.58 Å, 1 Ti at 2.56 Å and 1 Sn at 2.60 Å [cuboctahedron]", "Sn": "12 Ni (4 at 2.52 and 8 at 2.60 Å) [cuboctahedron]"}, "shortest_distances_of_other_pairs_Å": {"Ti–Sn": 3.57}, "lowest_mixture_of_other_formulas": [{"formula": "Ni", "share_of_atoms": 0.594}, {"formula": "TiNi3", "space_group": "P6_3/mmc", "share_of_atoms": 0.25, "formation_energy_eV_per_atom": -0.465, "structure_is_from": "the Materials Project"}, {"formula": "Ni3Sn2", "space_group": "Pnma", "share_of_atoms": 0.156, "formation_energy_eV_per_atom": -0.215, "structure_is_from": "the Materials Project"}], "energy_above_that_mixture_meV_per_atom": 55}, "structure": {"cell": {"a": 5.043, "c": 7.1}, "sites": [["Ti", "1a", 0, 0, 0], ["Ni", "1b", 0, 0, 0.5], ["Ni", "1d", 0.5, 0.5, 0.5], ["Ni", "2e", 0, 0.5, 0.5], ["Ni", "2f", 0, 0.5, 0], ["Ni", "8r", 0.2461, 0.2461, 0.2625], ["Sn", "1c", 0.5, 0.5, 0]], "relaxed_in": "r²SCAN", "before_relaxation": {"source": "a calculated one from the Alexandria database", "space_group": "P4/mmm", "cell": {"a": 5.105, "c": 7.143}, "sites": [["Ti", "1a", 0, 0, 0], ["Ni", "1b", 0, 0, 0.5], ["Ni", "1d", 0.5, 0.5, 0.5], ["Ni", "2e", 0, 0.5, 0.5], ["Ni", "2f", 0, 0.5, 0], ["Ni", "8r", 0.2458, 0.2458, 0.2611], ["Sn", "1c", 0.5, 0.5, 0]]}}, "notes_on_the_results": {"notes": ["The magnetic order is undecided, since the lowest states are too close to rank with confidence."]}, "run_times": {"relaxation_and_ground_state": ["The learned potential PET-OMat, first guess at the structure, which DFT may not use (16 atoms): 10 s on 4 vCPUs (AMD EPYC).", "r²SCAN single point, 11 runs (16 atoms): from 17 s (64 k-points, spin-polarised) to 44 s (245 k-points, spin-polarised, light settings) on 4 vCPUs (Intel Xeon), summing to 5.9 min.", "r²SCAN single point, 6 runs: from 13 s (16 atoms, 1,210 k-points) to 96 s (32 atoms, 588 k-points, spin-polarised) on 16 vCPUs, summing to 4.9 min.", "r²SCAN relaxation, 3 runs: from 14 s (16 atoms, 216 k-points, 6 steps) to 3.4 min (32 atoms, 588 k-points, spin-polarised, 4 steps) on 16 vCPUs (Intel Xeon), summing to 4.4 min.", "r²SCAN single point with band energies (16 atoms, 1,176 k-points, bands at 138 k-points, spin-polarised): 77 s on 16 vCPUs (Intel Xeon).", "r²SCAN single point with density of states (16 atoms, 108 k-points, 864-point k-mesh for the density of states, spin-polarised): 13 s on 16 vCPUs (AMD EPYC).", "r²SCAN+SOC single point with density of states (16 atoms, 108 k-points, 864-point k-mesh for the density of states): 73 s on 16 vCPUs (Intel Xeon).", "Together these used 3.6 vCPU-hours."]}}